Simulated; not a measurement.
{"material": "amorphous SiO₂/largely crystalline HfO₂ with an oxide layer of 50% B and 50% P", "family": "dipole layers between amorphous silica and largely crystalline hafnia", "design": {"dopant": "P", "codopant": "B", "share": 50}, "added_cations_1e14_per_cm2": {"B": 3.63, "P": 3.63}, "method": "Learned potentials made this structure. NEP89 quenched the two films, and PET-MAD relaxed them, and then, with every mass set to 25 u, melted the middle of the stack at 5000 K, held it at 3200 K for 4.5 ps, cooled it to 1400 K in 9 ps and then to 100 K, and relaxed it. r²SCAN at 500 eV (PAW, Γ point, dipole correction) then relaxed it for up to 12 steps, towards 0.12 eV/Å. Atoms tagged 0 stayed where the potentials put them, and those tagged 2 moved as one body. The undoped stacks' and crystalline oxides' values were calculated beforehand in the DFT code, with the same PAW files. A threshold shift is the vacuum step of a blank, which is the same stack with a layer of HfO₂, less this stack's. In trials with P alone, no chain of bonds joined the silica to the hafnia in 3 of 16 cells. The shift of such a cell is that of two separate faces with the oxide between them, and not of a bonded gate stack.", "check_against_measurements": "This method missed its check: for six elements, differences between mean shifts were 0.32 V off, where 0.25 was allowed and predicting no change gives 0.44. That supports a large change's direction, and not its size. The other quantities are unchecked. No measured shift was compared for B. No measured shift was compared for P.", "limits": "There is no silicon channel, gate metal or fixed charge, and the layer was put at the interface by hand. The potentials have no explicit long-range electrostatics. PET-MAD's energies favour large dipoles more than r²SCAN's do, so it probably exaggerates differences between layers. The slab's free faces can set its gap. The melt's height is fixed by an assumed volume for each oxide, which the added thickness mostly repeats.", "note": "This is one small glass. Its step scatters from glass to glass by 0.6 to 1.2 V, depending on the layer, so only the mean of many is a prediction. A state's shares are as the DFT code divides it among the atoms, and another division would give other shares.", "zero_of_the_shifts": "The blank only adds HfO₂ to HfO₂, which should shift nothing, yet its vacuum step lies 0.26 ± 0.05 V from that of the stack with no layer, for an unknown cause. So the zero of these shifts is unsure by about that much, and those from the blank were mostly more negative than the measured ones.", "threshold_shift_of_all_cells_V": {"mean": -0.343, "standard_error": 0.113, "cells": 126, "mean_from_the_stack_with_no_layer": -0.078}, "r2SCAN": {"vacuum_step_hafnia_less_silica_eV": -1.236, "slab_gap_eV": 4.222, "highest_filled_state_shares": {"Si": 0.0, "O": 0.93, "Hf": 0.02, "P": 0.05, "B": 0.0}, "lowest_empty_state_shares": {"Si": 0.0, "O": 0.38, "Hf": 0.62, "P": 0.0, "B": 0.0}, "threshold_shift_V": -0.369, "largest_force_left_eV_per_angstrom": 0.062, "dopants": {"B": {"effective_coordination_number": 2.97, "oxygen_bond_angstrom": 1.397, "share_of_its_oxygens_on_Si": 0.08, "share_of_its_oxygens_on_Hf": 0.83}, "P": {"effective_coordination_number": 3.86, "oxygen_bond_angstrom": 1.536, "share_of_its_oxygens_on_Si": 0.2, "share_of_its_oxygens_on_Hf": 0.53}}, "Si_O_Si_bridges": 44, "oxygens_on_one_Si": 8, "O_O_bonds": 0}, "structure_from_the_learned_potentials": {"cell_angstrom": [10.5, 10.5, 30.0], "elements": "Si Si O O Si O O Si O Si Si Si O O O O Si Si O O O O Si O O O O O Si O Si O O O O O Si O Si O Si O O O O O O O O O Si O Si Si Si Si O Si O O O O O Si Si O O O O O O Si O Hf O Hf O O O O O O O O O Hf O Hf Hf O O O O O O Hf Hf O Hf Hf O O O O O O Hf Hf O Hf Hf Hf O O Hf O Hf O O Hf O Hf O O Hf Hf O Hf O O O O O O Hf O O O O Hf O Hf O O O O P P O O B B B O P O O O O O O O O P O B O O", "tags": "011000010001101000101101010110100101011010111000000101110001111011010101222121111121211212211212111121122221112122212222222212112221112211221111111111111111111111111111", "positions_angstrom": [[4.136, 7.156, 6.543], [7.819, 0.473, 11.774], [5.298, 4.17, 11.062], [8.192, 3.64, 8.861], [0.783, 10.255, 6.195], [3.46, 0.611, 9.227], [5.888, 6.121, 8.762], [4.162, 6.946, 12.276], [10.328, 5.417, 8.14], [1.398, 2.364, 6.689], [1.23, 7.497, 6.114], [6.652, 8.474, 12.535], [8.902, 9.874, 11.22], [1.045, 3.868, 6.265], [2.92, 2.806, 10.359], [9.166, 0.664, 9.06], [3.33, 0.616, 7.62], [4.938, 7.411, 9.158], [5.22, 7.909, 13.027], [4.761, 0.127, 7.08], [6.925, 3.603, 13.646], [7.705, 8.155, 13.734], [5.347, 4.935, 7.74], [3.485, 3.241, 13.016], [4.253, 4.158, 8.649], [6.55, 10.069, 12.254], [7.31, 9.97, 7.296], [1.033, 6.592, 10.252], [8.909, 8.253, 10.919], [4.71, 5.647, 6.424], [8.347, 2.936, 10.293], [0.608, 2.029, 8.07], [0.932, 1.259, 5.56], [1.172, 0.772, 10.359], [3.703, 7.352, 8.102], [2.984, 5.229, 10.768], [5.804, 9.42, 7.364], [5.517, 2.052, 12.28], [9.169, 7.475, 13.667], [8.168, 1.87, 6.914], [0.015, 1.489, 9.483], [9.794, 10.191, 6.791], [8.361, 1.385, 13.002], [7.461, 1.572, 10.6], [2.558, 7.22, 12.333], [0.265, 6.257, 5.671], [1.03, 7.616, 7.744], [5.348, 8.243, 6.296], [2.071, 10.156, 7.213], [5.714, 8.797, 8.868], [7.937, 3.423, 7.288], [9.933, 2.648, 10.46], [8.584, 0.428, 7.538], [2.721, 1.232, 10.51], [3.908, 4.06, 10.222], [1.799, 6.025, 11.511], [6.418, 3.913, 7.111], [10.377, 4.962, 6.578], [2.784, 7.264, 5.686], [4.581, 7.245, 10.717], [9.78, 7.645, 12.166], [7.758, 3.934, 11.392], [9.614, 3.275, 14.361], [0.256, 6.779, 8.909], [6.351, 3.505, 12.115], [7.346, 7.8, 11.197], [2.973, 2.084, 6.99], [9.471, 7.709, 9.487], [0.846, 8.879, 5.344], [9.264, 5.935, 14.076], [8.918, 4.305, 6.333], [8.166, 2.577, 14.112], [3.557, 0.334, 24.592], [10.177, 7.331, 23.129], [6.043, 2.082, 22.828], [3.453, 5.58, 20.436], [6.041, 5.581, 22.836], [2.679, 4.652, 14.741], [6.493, 8.979, 18.554], [5.339, 0.493, 17.153], [4.7, 3.928, 21.043], [10.069, 8.254, 14.808], [0.792, 9.08, 22.836], [2.154, 3.436, 17.417], [0.789, 5.582, 22.842], [0.342, 4.814, 14.325], [8.773, 8.595, 20.214], [2.264, 2.082, 24.22], [4.977, 8.903, 17.003], [8.806, 3.83, 24.597], [8.766, 2.087, 22.633], [5.588, 5.274, 15.95], [2.226, 1.557, 19.238], [3.519, 2.089, 22.636], [9.734, 0.187, 21.077], [10.177, 3.832, 23.125], [3.6, 2.325, 20.577], [3.685, 9.362, 15.54], [6.434, 2.328, 16.946], [8.675, 2.007, 20.534], [6.042, 9.081, 22.833], [0.976, 5.077, 12.505], [4.858, 2.01, 19.018], [3.518, 9.08, 22.64], [3.555, 3.831, 24.595], [8.764, 5.58, 22.64], [2.263, 5.58, 24.225], [3.692, 4.901, 16.678], [3.336, 0.91, 11.998], [3.413, 8.699, 20.556], [2.263, 9.08, 24.224], [8.3, 8.124, 18.383], [8.806, 0.334, 24.587], [8.804, 7.331, 24.599], [7.512, 9.08, 24.221], [7.524, 1.314, 18.517], [10.18, 0.332, 23.12], [6.364, 3.83, 24.646], [3.514, 5.58, 22.639], [7.514, 2.082, 24.217], [3.554, 7.33, 24.593], [4.93, 0.332, 23.122], [6.367, 0.333, 24.646], [1.114, 3.83, 24.652], [0.791, 3.148, 19.067], [7.512, 5.58, 24.223], [4.721, 7.322, 20.952], [5.852, 0.183, 19.381], [1.117, 0.332, 24.646], [1.114, 7.333, 24.656], [6.364, 7.332, 24.649], [8.97, 10.017, 17.755], [4.512, 0.308, 20.977], [4.022, 9.399, 18.775], [4.926, 3.831, 23.121], [8.766, 9.078, 22.638], [4.585, 3.049, 16.57], [3.909, 5.331, 18.576], [0.792, 2.083, 22.833], [4.927, 7.329, 23.123], [7.434, 0.094, 20.792], [3.299, 1.72, 17.467], [2.217, 3.922, 20.317], [10.253, 3.178, 20.832], [7.98, 6.092, 18.757], [2.204, 7.227, 20.318], [0.318, 7.672, 16.036], [4.159, 1.799, 13.022], [7.493, 3.954, 17.506], [4.21, 7.003, 16.556], [8.639, 9.73, 21.019], [8.847, 0.738, 18.21], [3.488, 4.501, 13.649], [6.472, 7.576, 16.423], [8.295, 4.6, 18.652], [9.797, 1.624, 18.718], [0.911, 6.295, 15.715], [9.817, 4.428, 18.372], [7.597, 1.917, 15.476], [9.898, 7.546, 17.219], [1.629, 9.995, 14.111], [4.278, 1.23, 14.358], [1.453, 8.682, 16.347], [2.235, 9.844, 15.424], [7.87, 3.798, 19.909], [5.548, 6.576, 16.244], [2.121, 0.546, 16.409], [4.269, 5.509, 13.12]]}, "structure_after_r2SCAN": {"cell_angstrom": [10.5, 10.5, 30.0], "elements": "Si Si O O Si O O Si O Si Si Si O O O O Si Si O O O O Si O O O O O Si O Si O O O O O Si O Si O Si O O O O O O O O O Si O Si Si Si Si O Si O O O O O Si Si O O O O O O Si O Hf O Hf O O O O O O O O O Hf O Hf Hf O O O O O O Hf Hf O Hf Hf O O O O O O Hf Hf O Hf Hf Hf O O Hf O Hf O O Hf O Hf O O Hf Hf O Hf O O O O O O Hf O O O O Hf O Hf O O O O P P O O B B B O P O O O O O O O O P O B O O", "tags": "011000010001101000101101010110100101011010111000000101110001111011010101222121111121211212211212111121122221112122212222222212112221112211221111111111111111111111111111", "positions_angstrom": [[4.136, 7.156, 6.543], [7.814, 0.452, 11.786], [5.291, 4.134, 11.066], [8.192, 3.64, 8.861], [0.783, 10.255, 6.195], [3.46, 0.611, 9.227], [5.888, 6.121, 8.762], [4.148, 6.915, 12.27], [10.328, 5.417, 8.14], [1.398, 2.364, 6.689], [1.23, 7.497, 6.114], [6.653, 8.444, 12.541], [8.903, 9.87, 11.221], [1.045, 3.868, 6.265], [2.901, 2.801, 10.345], [9.166, 0.664, 9.06], [3.33, 0.616, 7.62], [4.938, 7.411, 9.158], [5.225, 7.861, 13.012], [4.761, 0.127, 7.08], [6.916, 3.568, 13.64], [7.694, 8.127, 13.749], [5.347, 4.935, 7.74], [3.489, 3.21, 13.016], [4.253, 4.158, 8.649], [6.549, 10.038, 12.255], [7.31, 9.97, 7.296], [1.042, 6.564, 10.241], [8.928, 8.248, 10.944], [4.71, 5.647, 6.424], [8.349, 2.928, 10.293], [0.608, 2.029, 8.07], [0.932, 1.259, 5.56], [1.165, 0.759, 10.351], [3.703, 7.352, 8.102], [2.989, 5.215, 10.789], [5.804, 9.42, 7.364], [5.513, 2.015, 12.273], [9.15, 7.438, 13.689], [8.168, 1.87, 6.914], [0.014, 1.487, 9.481], [9.794, 10.191, 6.791], [8.348, 1.351, 13.025], [7.463, 1.564, 10.616], [2.546, 7.199, 12.331], [0.265, 6.257, 5.671], [1.03, 7.616, 7.744], [5.348, 8.243, 6.296], [2.071, 10.156, 7.213], [5.714, 8.797, 8.868], [7.937, 3.423, 7.288], [9.936, 2.647, 10.458], [8.584, 0.428, 7.538], [2.71, 1.228, 10.506], [3.902, 4.049, 10.222], [1.784, 6.002, 11.516], [6.418, 3.913, 7.111], [10.377, 4.962, 6.578], [2.784, 7.264, 5.686], [4.564, 7.243, 10.71], [9.794, 7.665, 12.209], [7.751, 3.923, 11.388], [9.564, 3.212, 14.439], [0.256, 6.779, 8.909], [6.351, 3.463, 12.107], [7.369, 7.776, 11.212], [2.973, 2.084, 6.99], [9.49, 7.711, 9.51], [0.846, 8.879, 5.344], [9.248, 5.881, 14.031], [8.918, 4.305, 6.333], [8.117, 2.523, 14.151], [3.302, 0.246, 24.6], [9.922, 7.244, 23.136], [5.788, 1.995, 22.836], [3.233, 5.493, 20.438], [5.785, 5.494, 22.844], [2.599, 4.612, 14.697], [6.351, 8.896, 18.532], [5.168, 0.401, 17.155], [4.461, 3.827, 21.051], [9.977, 8.157, 14.914], [0.536, 8.992, 22.844], [1.935, 3.353, 17.377], [0.534, 5.495, 22.85], [0.299, 4.745, 14.321], [8.581, 8.504, 20.233], [2.009, 1.995, 24.228], [4.843, 8.805, 16.999], [8.55, 3.743, 24.605], [8.511, 2.0, 22.641], [5.389, 5.193, 15.896], [2.007, 1.481, 19.216], [3.264, 2.001, 22.644], [9.504, 0.104, 21.084], [9.921, 3.744, 23.133], [3.376, 2.232, 20.578], [3.6, 9.238, 15.474], [6.255, 2.221, 16.921], [8.448, 1.934, 20.54], [5.786, 8.993, 22.841], [0.948, 5.053, 12.499], [4.638, 1.903, 19.026], [3.262, 8.992, 22.648], [3.3, 3.744, 24.603], [8.508, 5.493, 22.648], [2.007, 5.493, 24.233], [3.507, 4.829, 16.687], [3.322, 0.903, 11.992], [3.171, 8.616, 20.558], [2.007, 8.993, 24.232], [8.158, 8.045, 18.402], [8.55, 0.247, 24.595], [8.549, 7.244, 24.606], [7.256, 8.992, 24.229], [7.325, 1.217, 18.522], [9.924, 0.244, 23.128], [6.109, 3.743, 24.654], [3.259, 5.493, 22.646], [7.258, 1.995, 24.225], [3.299, 7.243, 24.601], [4.674, 0.245, 23.13], [6.111, 0.246, 24.654], [0.859, 3.742, 24.66], [0.574, 3.064, 19.056], [7.256, 5.493, 24.231], [4.477, 7.247, 20.965], [5.642, 0.072, 19.385], [0.861, 0.245, 24.654], [0.859, 7.246, 24.664], [6.108, 7.245, 24.657], [8.786, 9.931, 17.754], [4.28, 0.219, 20.982], [3.885, 9.28, 18.792], [4.671, 3.744, 23.129], [8.51, 8.99, 22.646], [4.411, 2.982, 16.601], [3.715, 5.201, 18.594], [0.536, 1.996, 22.841], [4.671, 7.242, 23.13], [7.202, -0.016, 20.798], [3.106, 1.66, 17.467], [1.989, 3.845, 20.301], [10.027, 3.08, 20.825], [7.773, 6.016, 18.748], [1.985, 7.132, 20.294], [0.24, 7.561, 16.124], [4.157, 1.773, 13.021], [7.263, 3.868, 17.511], [4.054, 6.911, 16.632], [8.411, 9.649, 21.023], [8.646, 0.652, 18.214], [3.458, 4.472, 13.638], [6.314, 7.481, 16.377], [8.07, 4.522, 18.65], [9.596, 1.534, 18.719], [0.814, 6.175, 15.786], [9.59, 4.337, 18.377], [7.48, 1.85, 15.482], [9.854, 7.466, 17.335], [1.507, 9.841, 14.103], [4.276, 1.187, 14.35], [1.404, 8.558, 16.376], [2.148, 9.71, 15.4], [7.648, 3.726, 19.913], [5.38, 6.485, 16.235], [2.041, 0.428, 16.364], [4.238, 5.483, 13.121]]}, "run_times": ["melt and quench of 2 cells with the learned potential PET-MAD, 64 runs (168 atoms): 2,124 to 6,098 s each on 4 vCPUs (AMD EPYC, Intel Xeon).", "r²SCAN relaxation, 128 runs (168 atoms): 118 to 1,279 s each on 16 vCPUs (AMD EPYC, Intel Xeon).", "HSE06 single point, 4 runs (168 atoms): 417 to 1,063 s each on 16 vCPUs (AMD EPYC, Intel Xeon)."]}